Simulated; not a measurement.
{"series": "Knocking atoms off Si(100)-(2×1), with one H on each dimer atom, then modified (added HCl: 6 in the cell, or 5.1 per nm²), along the normal", "what_changes": "the kicked atoms", "about": "These values are gathered from the members' own records, and the series may have further members that aren't given here. A pair of members is compared in the methods that have both. The methods disagree on it if two put it in opposite orders, each by more than any stated margin, and it's otherwise too close to tell if one is within that margin. Signs are counted likewise. A percentage is null where the mean size is within the margin. Agreement between methods doesn't show that they're right.", "quantities": [{"quantity": "the least kick that takes it off, in eV", "methods_and_checks": ["Molecular dynamics in r²SCAN in VASP, on few k-points, with each threshold found to within 3%. Where surfaces are compared, each has one site, chosen for its few bonds to the host, and beside a foreign atom if any is. It needn't be the easiest site. A group's atoms all get the same velocity, and the threshold for a recoil of just one of them could be quite different. A sample was searched again in other functionals. Three thresholds in r²SCAN were checked against electron-beam damage. A threshold's largest part is the energy to free an atom, which was checked by 24 elements' cohesive energies, without zero-point or spin–orbit terms. In r²SCAN those are a mean of 0.36 eV (6%) off, and the differences between elements 0.51 eV (25%), of which 94% have the right sign. The three thresholds meet the marks that were set beforehand, but those differences miss theirs, of 20%, so a comparison between elemental solids is rough."], "members": [{"member": "Cl from atom 71, with 1 bond to Si", "note": "Cl₃Si leaves.", "r²SCAN": 4.49}, {"member": "H from atom 75, with 1 bond to Si", "r²SCAN": 4.02}, {"member": "Si from atom 79, with 4 bonds to Cl and Si", "note": "The search was stopped unfinished, for want of computing time. A kick of 5.235 eV took the Si off, as SiCl₃. One of 4.458 eV didn't. Its own record lists doubts."}, {"member": "SiCl₃ from atom 79, with 1 bond to Si", "r²SCAN": 4.33}, {"member": "SiH₃ from atom 65, with 1 bond to Si", "note": "Its own record lists doubts.", "r²SCAN": 3.9}]}, {"quantity": "the frozen removal energy, in eV", "methods_and_checks": ["In VASP, on few k-points. The energy to take the kicked atoms far away with every atom frozen, theirs and the slab's, as single points on the r²SCAN structure. The slab and the free atoms are each neutral, and each the lowest that a few starting spins led to. The other methods start from r²SCAN's electronic states, and only rVV10 has long-range dispersion. Nothing relaxes, so it's more than a desorption energy. It can't be measured."], "members": [{"member": "Cl from atom 71, with 1 bond to Si", "r²SCAN": 4.46, "r²SCAN+rVV10": 4.56, "PBEsol": 4.71, "RPBE": 4.15, "HSE06": 4.44}, {"member": "H from atom 75, with 1 bond to Si", "r²SCAN": 3.81, "r²SCAN+rVV10": 3.82, "PBEsol": 3.81, "RPBE": 3.65, "HSE06": 3.78}, {"member": "Si from atom 79, with 4 bonds to Cl and Si", "note": "Its own record lists doubts.", "r²SCAN": 12.54, "r²SCAN+rVV10": 12.66, "PBEsol": 12.6, "RPBE": 11.41, "HSE06": 12.78}, {"member": "SiCl₃ from atom 79, with 1 bond to Si", "r²SCAN": 2.93, "r²SCAN+rVV10": 3.27, "PBEsol": 3.01, "RPBE": 2.35, "HSE06": 2.85}, {"member": "SiH₃ from atom 65, with 1 bond to Si", "note": "Its own record lists doubts.", "r²SCAN": 2.84, "r²SCAN+rVV10": 3.08, "PBEsol": 3.03, "RPBE": 2.27, "HSE06": 2.79}], "agreement": {"margin": 0.1, "all methods": {"on_each_member's_sign": {"agree": 5, "disagree": 0}, "on_each_pair's_order": {"agree": 9, "disagree": 0, "too_close_to_tell": 1}}, "r²SCAN+rVV10 against r²SCAN": {"on_each_member's_sign": {"agree": 5, "disagree": 0}, "on_each_pair's_order": {"agree": 9, "disagree": 0, "too_close_to_tell": 1}, "mean_difference": 0.162, "mean_absolute_difference_as_percent_of_the_mean_size": 3.0, "mean_absolute_difference_in_changes_between_members_as_percent_of_their_mean_size": 3.8}, "PBEsol against r²SCAN": {"on_each_member's_sign": {"agree": 5, "disagree": 0}, "on_each_pair's_order": {"agree": 9, "disagree": 0, "too_close_to_tell": 1}, "mean_difference": 0.116, "mean_absolute_difference_as_percent_of_the_mean_size": 2.2, "mean_absolute_difference_in_changes_between_members_as_percent_of_their_mean_size": 3.0}, "RPBE against r²SCAN": {"on_each_member's_sign": {"agree": 5, "disagree": 0}, "on_each_pair's_order": {"agree": 9, "disagree": 0, "too_close_to_tell": 1}, "mean_difference": -0.55, "mean_absolute_difference_as_percent_of_the_mean_size": 10.3, "mean_absolute_difference_in_changes_between_members_as_percent_of_their_mean_size": 10.6}, "HSE06 against r²SCAN": {"on_each_member's_sign": {"agree": 5, "disagree": 0}, "on_each_pair's_order": {"agree": 9, "disagree": 0, "too_close_to_tell": 1}, "mean_difference": 0.012, "mean_absolute_difference_as_percent_of_the_mean_size": 1.6, "mean_absolute_difference_in_changes_between_members_as_percent_of_their_mean_size": 3.2}}}]}